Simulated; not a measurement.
{"formula": "MgMnCo", "space_group": "P4mm", "property": "plasma frequency and Fermi velocity", "method": {"name": "r²SCAN", "program": "The DFT code and BoltzTraP2 26.3.1", "known_error": "In our tests on 28 metals, its plasma frequencies missed the measured ones by 13% in the median and were mostly too high, most of all in the magnets Fe and FeSn, at 1.7 and 2.6 times the measured."}, "notes": ["BoltzTraP2 interpolated the bands from 816 irreducible k-points. The sums over the Fermi surface are at 300 K, without spin–orbit coupling. The plasma frequency is Drude's, unscreened. All electrons are taken to have one mean free path λ, which isn't calculated. Correlations that make electrons heavier are left out.", "These are the figures of the magnetic order that is given, and can change much with that order.", "The remaining notes are on the crystal's structure and ground state.", "r²SCAN puts the magnetic metals Cr, Fe and Co too low in energy beside many of their compounds, so one that has been made can seem unstable, most of all where that element is among its competing phases.", "r²SCAN can give a metal moments that are too large, or that the real one lacks, and can choose the wrong order.", "r²SCAN's large moments on Mn made several metals' volumes over 5% too large in our tests."], "caution": "The crystal's structure or ground state is in some doubt; see the notes after the results.", "values": {"plasma_frequency_eV": 2.48, "rms_fermi_velocity_1e5_m_per_s": 2.47, "resistivity_times_mean_free_path_1e-16_ohm_m2": 24.8, "lowest_plasma_frequency_eV": 0.45, "highest_plasma_frequency_eV": 3.02, "resistivity_times_mean_free_path_along_best_axis_1e-16_ohm_m2": 16.8, "resistivity_times_mean_free_path_along_worst_axis_1e-16_ohm_m2": 669}, "structure": {"cell": {"a": 2.992, "c": 9.814}, "sites": [["Mg", "1a", 0, 0, 0], ["Mg", "1b", 0.5, 0.5, 0.2385], ["Mn", "1a", 0, 0, 0.4356], ["Mn", "1a", 0, 0, 0.7123], ["Co", "1b", 0.5, 0.5, 0.5635], ["Co", "1b", 0.5, 0.5, 0.8429]], "relaxed_in": "r²SCAN", "starting_structure": "a calculated one from the Alexandria database"}, "ground_state": {"method": "r²SCAN", "program": "dft", "energy_above_hull_meV_per_atom": 120, "magnetic_order": "antiferromagnetic", "kind_of_order_is_decided_in_this_method": false}, "notes_on_the_results": {"notes": ["The plasma frequency is 3.02 eV in the ab plane and 0.45 along c, with a root mean square of 2.48. On their own k-mesh, these sums have 0.56 states per eV and atom at the Fermi level.", "The resistivity times λ is 16.8 × 10⁻¹⁶ Ω m² in the ab plane and 669 along c, with a harmonic mean of 24.8.", "The remaining notes are on the crystal's structure and ground state.", "The magnetic order is undecided, since the lowest states are too close to rank with confidence."]}, "run_times": {"this_property": ["r²SCAN single point with band energies, 8 runs (12 atoms, 576 k-points, spin-polarised): from 26 s (bands at 135 k-points) to 89 s (bands at 312 k-points) on 16 vCPUs, summing to 7.2 min.", "BoltzTraP2, band interpolation and Boltzmann transport, 4 runs (12 atoms, 20 bands): from 5 s (63 irreducible k-points) to 13 s (816 irreducible k-points) on 4 vCPUs (AMD EPYC), summing to 31 s.", "Together these used 2.0 vCPU-hours."]}}